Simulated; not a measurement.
{"formula": "K3Pu2O5F2", "space_group": "P-1", "property": "relaxed structure and formation energy", "method": {"name": "r²SCAN+U (U = 1 eV on Pu)", "program": "dft", "known_error": "On 18 oxides and halides of Np and Pu in our tests, each left out of the fit of its elements' energies, it missed measured formation enthalpies by 0.04 eV per atom on average, but, partly against estimated enthalpies, it put some halides 0.05 to 0.27 too low."}, "notes": ["A learned potential took the relaxation's first steps, and DFT finished it. No distortion of lower symmetry was looked for, except any that an order of spins or orbitals brings, so the crystal may be unstable against one.", "The values with spin–orbit coupling rest on a further run, with no atom moved and the spins started along c. All the others leave it out.", "The hull is built from a list of measured and predicted phases of these elements, in the same method. Most of those were relaxed by a learned potential and then loosely by DFT, which in a few left the potential's cell as it was.", "The energies of the metals with a U, and of O₂, F₂ and Cl₂, each have a shift that is fitted to measured formation enthalpies.", "The density takes Pu's mass number as 244.", "A label such as K1 counts that element's sites, in the structure's order.", "The formation energy is relative to bcc K, Pu's fitted energy, O₂'s fitted energy and F₂'s fitted energy.", "Our list of phases has no other structure of this formula, so none was compared.", "The moments on plutonium are the spins alone, without the orbital moment, which opposes the spin and is usually as large or larger. The real moments on plutonium, and their order, may be quite different, or they may vanish.", "Plutonium has no stable isotope, so this crystal is radioactive.", "The formation energy isn't corrected for spin–orbit coupling.", "In our tests on NpO₂ and PuO₂, the gap in r²SCAN+U was 0.9 to 1.4 eV too narrow (against the measured gaps in McCleskey et al., J. Appl. Phys. 113, 013515, 2013).", "With spin–orbit coupling a gap in r²SCAN+U is usually too narrow, so it needn't be nearer the real one than the gap without.", "r²SCAN+U can choose the wrong magnetic order, or give one to a crystal that really has none.", "With a U, an order of the f orbitals can distort a crystal far more than it really does."], "caution": "Some of these results are doubtful; see the notes after them.", "structure": {"cell": {"a": 6.046, "b": 6.085, "c": 11.612, "alpha": 75.02, "beta": 89.9, "gamma": 89.82}, "sites": [["K", "2i", 0.2421, 0.0531, 0.375], ["K", "2i", 0.245, 0.4226, 0.626], ["K", "2i", 0.2491, 0.2469, 0.9995], ["Pu", "2i", 0.2504, 0.6533, 0.1925], ["Pu", "2i", 0.2513, 0.8408, 0.8112], ["O", "2i", 0.0043, 0.4032, 0.2088], ["O", "2i", 0.0072, 0.902, 0.1832], ["O", "2i", 0.2624, 0.7141, 0.001], ["O", "2i", 0.4932, 0.8997, 0.1919], ["O", "2i", 0.4939, 0.3993, 0.2179], ["F", "2i", 0.2336, 0.9913, 0.6056], ["F", "2i", 0.2374, 0.5917, 0.3966]], "relaxed_in": "r²SCAN+U (U = 1 eV on Pu)", "before_relaxation": {"source": "a calculated one from the Alexandria database", "space_group": "I4/mmm", "cell": {"a": 4.285, "c": 22.824}, "sites": [["K", "2a", 0, 0, 0], ["K", "4e", 0, 0, 0.1873], ["Pu", "4e", 0, 0, 0.406], ["O", "2b", 0, 0, 0.5], ["O", "8g", 0, 0.5, 0.0984], ["F", "4e", 0, 0, 0.3028]]}}, "values": {"formation_energy_eV_per_atom": -2.964, "energy_above_hull_meV_per_atom": 87, "band_gap_eV": 1.43, "gap_is_direct": false, "least_direct_gap_eV": 1.49, "density_g_per_cm3": 5.82, "volume_Å3_per_atom": 17.2, "magnetic_order": "antiferromagnetic", "kind_of_order_is_decided_in_this_method": true, "net_moment_μB_per_formula_unit": 0.0, "band_gap_with_spin_orbit_eV": 1.26, "dimensions_of_bonding": 3, "is_polar": false, "nearest_neighbours_Å": {"Pu–O": 2.09, "Pu–F": 2.3, "K–F": 2.6, "K–O": 2.83}, "neighbours": {"K1 and K2": "5 F at 2.60 to 3.41 Å and 4 O at 2.83 to 2.98 Å", "K3": "12 O at 2.85 to 3.27 Å [KO₁₂ cuboctahedron]", "Pu1": "5 O at 2.09 to 2.16 Å and 1 F at 2.30 Å [PuO₅F octahedron]", "Pu2": "5 O at 2.14 to 2.22 Å and 1 F at 2.33 Å [PuO₅F octahedron, angles 84 to 93°]", "O1, O2, O3 and O4": "2 Pu at 2.09 to 2.22 Å (169 to 179° apart) and 4 K at 2.85 to 3.24 Å", "O5": "2 Pu at 2.10 and 2.20 Å (164° apart) and 4 K (2 at 2.83 to 2.85 and 2 at 3.26 to 3.27 Å)", "F1 and F2": "1 Pu at 2.30 to 2.33 Å and 5 K at 2.60 to 3.41 Å"}, "shortest_distances_of_other_pairs_Å": {"K–Pu": 3.62}, "lowest_mixture_of_other_formulas": [{"formula": "PuO2", "space_group": "Fm-3m", "share_of_atoms": 0.375, "formation_energy_eV_per_atom": -3.613, "structure_is_from": "the Materials Project"}, {"formula": "KF", "space_group": "Fm-3m", "share_of_atoms": 0.333, "formation_energy_eV_per_atom": -2.939, "structure_is_from": "the Materials Project"}, {"formula": "K2PuO4", "space_group": "I4/mmm", "share_of_atoms": 0.292, "formation_energy_eV_per_atom": -2.456, "structure_is_from": "the Materials Project"}], "energy_above_that_mixture_meV_per_atom": 87}, "notes_on_the_results": {"notes": ["The crystal's relaxation began in space group I4/mmm with 12 atoms in the primitive cell, and didn't keep that symmetry.", "Through its 5 O and 1 F, each Pu shares corners with 5 Pu (Pu–O–Pu 164 to 179°). That count leaves out K.", "Occupations of the f shells' natural orbitals, out of 1 for each spin, with U = 1 eV on Pu: Pu2, majority 0.99 × 2, 0.97 × 2, 0.16, 0.15, 0.11 and minority 0.13, 0.12, 0.10, 0.05 × 3, 0.00; Pu1, majority 0.99, 0.98 × 2, 0.39, 0.38, 0.20, 0.06 and minority 0.22, 0.21, 0.14, 0.09, 0.06 × 2, 0.00. These 5f orbitals are found without spin–orbit coupling, which would mix them, so the real states are combinations of them.", "The electrons with a U may settle in several states, and this is the lowest that a search found in this cell. The orbitals with a U have less symmetry than the starting structure, and the atoms were free to follow.", "The band gap is indirect, from the zone-boundary point k = (0.5, 0.5, 0.5) to the zone-boundary point k = (0, 0, 0.5). The least direct gap lies at the zone-boundary point k = (0.5, 0.5, 0.5). Here k is in the reciprocal axes of the conventional cell."]}, "run_times": {"relaxation_and_ground_state": ["The learned potential PET-OMat, first guess at the structure, which DFT may not use (12 atoms): 10 s on 4 vCPUs (AMD EPYC).", "r²SCAN+U single point, 6 runs (12 atoms, spin-polarised): from 14 s to 6.8 min (both of those: 49 k-points) on 4 vCPUs, summing to 14 min.", "r²SCAN+U single point, 21 runs (spin-polarised): from 43 s (24 atoms, 48 k-points, light settings) to 20 min (48 atoms, 36 k-points, light settings) on 16 vCPUs, summing to 1.8 h.", "r²SCAN+U search for the lowest filling of the orbitals, 2 runs (12 atoms, spin-polarised, light settings): 3.2 min (20 k-points) and 7.2 min (25 k-points) on 4 vCPUs (Intel Xeon).", "r²SCAN+U search for the lowest filling of the orbitals (48 atoms, 4 k-points, spin-polarised, light settings): 5.5 min on 16 vCPUs (Intel Xeon).", "r²SCAN+U relaxation, 4 runs (12 atoms, spin-polarised): from 7.1 min (243 k-points, 9 steps) to 22 min (200 k-points, 17 steps) on 16 vCPUs, summing to 52 min.", "r²SCAN+U relaxation, 12 runs (spin-polarised): from 15 min (24 atoms, 96 k-points, 2 steps) to 3.0 h (48 atoms, 12 k-points, 31 steps) on 32 vCPUs (Intel Xeon), summing to 13 h.", "r²SCAN+U relaxation, with its SCF unconverged, 15 runs (spin-polarised): from 6.7 min (24 atoms, 50 k-points) to 42 min (48 atoms, 48 k-points) on 16 vCPUs, summing to 4.3 h.", "r²SCAN+U relaxation, unconverged, 3 runs (spin-polarised, 30 steps): from 93 min (24 atoms, 50 k-points) to 2.6 h (48 atoms, 12 k-points) on 32 vCPUs (Intel Xeon), summing to 6.0 h.", "r²SCAN+U single point with band energies, 4 runs (24 atoms, spin-polarised): from 58 s (24 k-points, bands at 14 k-points) to 9.2 min (96 k-points, bands at 44 k-points) on 16 vCPUs, summing to 22 min.", "r²SCAN+U+SOC single point with band energies, 2 runs (24 atoms, 24 k-points): 39 min (bands at 14 k-points) and 2.3 h (with a search for the band edges over many further k-points) on 16 vCPUs.", "Together these used 783 vCPU-hours."]}}